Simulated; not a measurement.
{"formula": "Zn4MnS5", "space_group": "Cm", "property": "refractive index and optical absorption", "method": {"name": "r²SCAN by independent particles, moved to HSE06's gap, without excitons, local fields, phonons or spin–orbit coupling", "program": "dft", "known_error": "We have no test on magnets, and in our tests on 54 other crystals with direct gaps over 1.2 eV, it missed the refractive index measured below the gap by 3% on average."}, "notes": ["In a magnet one shift for all transitions is crude, and those within an ion's own shell, which colour many such crystals, are missing. Its magnetic order, with its orbitals, has less symmetry than the given structure, and so adds to any difference between polarisations. Domains, or warmth, would average that part out.", "The onsets share the error of HSE06's gap. In our tests on eight chalcogenides of divalent manganese, HSE06 missed the measured gap by 0.3 eV on average, and was about 1 eV too narrow in the one oxide.", "The remaining notes are on the crystal's structure and ground state.", "r²SCAN can choose the wrong magnetic order, or give one to a crystal that really has none."], "caution": "The crystal's structure or ground state is in some doubt; see the notes after the results.", "values": {"refractive_index_at_long_wavelengths": 2.28, "electronic_permittivity": 5.19, "refractive_index_at_589_nm": 2.37, "refractive_index_at_589_nm_by_polarisation": {"at 20° from a": 2.36, "at 26° from c": 2.37, "at 32° from b": 2.38}, "birefringence_at_long_wavelengths": 0.018, "birefringence_at_589_nm": 0.025, "abbe_number": 19, "onset_of_direct_absorption_at_1_per_μm_eV": 3.56, "onset_above_band_gap_eV": 0.21, "onset_of_direct_absorption_at_10_per_μm_eV": 3.95, "direct_absorption_at_589_nm_per_μm": 0, "efficiency_of_an_ideal_solar_cell_0.5_μm_thick_by_direct_absorption_percent": 1.3}, "structure": {"cell": {"a": 33.246, "b": 3.819, "c": 6.291, "beta": 89.92}, "sites": [["Zn", "2a", 0, 0, 0], ["Zn", "2a", 0.0651, 0, 0.5], ["Zn", "2a", 0.1962, 0, -0.0018], ["Zn", "2a", 0.2638, 0, 0.4979], ["Zn", "2a", 0.466, 0, 0.4991], ["Zn", "2a", 0.5981, 0, -0.0008], ["Zn", "2a", 0.6644, 0, 0.4994], ["Zn", "2a", 0.865, 0, 0.4975], ["Mn", "2a", 0.3995, 0, 0.9984], ["Mn", "2a", 0.7969, 0, 0.9974], ["S", "2a", 0.0658, 0, 0.1271], ["S", "2a", 0.1975, 0, 0.6257], ["S", "2a", 0.2619, 0, 0.127], ["S", "2a", 0.3989, 0, 0.6158], ["S", "2a", 0.4676, 0, 0.1274], ["S", "2a", 0.5981, 0, 0.6263], ["S", "2a", 0.6639, 0, 0.1264], ["S", "2a", 0.798, 0, 0.615], ["S", "2a", 0.8646, 0, 0.1271], ["S", "2a", 0.9988, 0, 0.6271]], "relaxed_in": "r²SCAN", "starting_structure": "a calculated one from the Materials Project"}, "ground_state": {"method": "r²SCAN", "program": "dft", "energy_above_hull_meV_per_atom": 10, "magnetic_order": "antiferromagnetic"}, "notes_on_the_results": {"notes": ["Every transition is moved up by 0.83 eV, which makes the least direct gap 3.34 eV, as in HSE06. That is also its band gap.", "The transition across r²SCAN's least direct gap is allowed: its Kane energy 2|p|²/m is 1.18 eV, as a mean over polarisations.", "Some polarisation reaches 1 per μm at 3.39 eV, and at 3.60 eV all of them do, a spread of 0.21 eV. The first polarisation lies at 25° from a and the last at 35° from b, 83° apart.", "Up to 10 eV, the mean ε₂, smoothed by 0.1 eV, has a peak of 8.6 at 7.2 eV.", "The remaining notes are on the crystal's structure and ground state.", "In its magnetic order, a distortion shifts atoms by up to 0.02 Å, which is averaged out in the structure that is given.", "Without a U, the gap in r²SCAN of a compound with moments on an open d shell can be several times too narrow."]}, "run_times": {"this_property": ["HSE06 single point with band energies (40 atoms, 12 k-points, bands at 6 k-points, spin-polarised): 2.2 min on 32 vCPUs (Intel Xeon).", "r²SCAN single point with independent-particle optics (40 atoms, 50 k-points, 359 bands, k·p interpolation between the k-points, spin-polarised): 13 min on 16 vCPUs (Intel Xeon).", "r²SCAN single point with independent-particle optics (40 atoms, 50 k-points, 1 k-point for the optics, 92 empty bands, spin-polarised): 7.2 min on 16 vCPUs (Intel Xeon).", "Together these used 6.5 vCPU-hours."]}}